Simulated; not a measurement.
{"formula": "Sc4V2In3N3", "space_group": "C2/c", "property": "orbital make-up of the electronic states", "method": {"name": "r²SCAN, with Löwdin's projections of the states", "program": "our DFT code", "known_error": "In our tests on 61 crystals, our DFT code and VASP agreed within 0.05 eV on a centre and 1 point on a share nine times in ten, but another choice of orbitals often changes a share by 10 to 60% of itself, and typically moves a centre by 0.1 eV, or by 0.3 for an early metal's d and 0.7 for a metal's p."}, "notes": ["Our DFT code projects the states on free atoms' orbitals, made orthogonal by Löwdin's method, and our own script averages over energy, so counts and shares are approximate.", "A shell's centre is the mean energy of the middle 80% of its filled states, over all its element's atoms, and its marks are the means around their 10% and 90% points. Its count includes its share of the bonds, so a formally empty shell has one too.", "What a shell has below the lowest energy that is counted, as in the 2s bands of N, O and F, is left out, so its count can be short.", "Energies are from the Fermi level, and states are counted down to −12 eV, or −17 for In 5s. A shell may have gaps between its marks, so its centre is a mean and needn't be a level. Weight in a distant band can pull a mark far out, and the centre too.", "Densities of states are of both spins, and are converged to about 5%, except beside narrow peaks and in dips. Those at the Fermi level are averaged over about 0.1 eV, so beside a steep edge they take in its tail.", "The rest of the states lies in shells that aren't named, such as most elements' outer s, or in no orbital, as between the atoms. Most metals' empty p shells aren't projected on, so their neighbours' counts and shares take in part of that weight.", "The d shell of Sc is wide enough to take in part of the neighbours' states, so its weight in the filled states and at the Fermi level can be too high.", "These states are calculated without spin–orbit coupling, which would split In 5p."], "caution": "The crystal's structure or ground state is in some doubt; see the notes after the results.", "values": {"filled_shells": {"Sc 3d": {"electrons_per_atom": 1.7, "centre_eV": -2.7, "lower_mark_eV": -5.5, "upper_mark_eV": -0.6}, "V 3d": {"electrons_per_atom": 3.7, "centre_eV": -1.82, "lower_mark_eV": -4.9, "upper_mark_eV": -0.4}, "In 5s": {"electrons_per_atom": 1.2, "centre_eV": -5.52, "lower_mark_eV": -8.6, "upper_mark_eV": -2.0}, "In 5p": {"electrons_per_atom": 2.3, "centre_eV": -2.71, "lower_mark_eV": -6.8, "upper_mark_eV": -0.8}, "N 2p": {"electrons_per_atom": 4.2, "centre_eV": -4.64, "lower_mark_eV": -5.7, "upper_mark_eV": -3.6}}, "states_at_the_fermi_level_per_eV_per_atom": 0.35, "mean_states_per_eV_per_atom_in_ranges_from_the_fermi_level": {"−1.5 to 0 eV": 0.61, "−0.3 to 0 eV": 0.35, "0 to 0.3 eV": 0.34, "0 to 1.5 eV": 0.49}, "shares_at_the_fermi_level_percent": {"V 3d": 41, "Sc 3d": 34, "In 5p": 14, "In 5s": 3, "N 2p": 3, "the rest": 5}, "states_at_the_fermi_level_per_eV_per_atom_of_its_element": {"Sc 3d": 0.36, "V 3d": 0.86, "In 5s": 0.049, "In 5p": 0.2, "N 2p": 0.044}}, "structure": {"cell": {"a": 9.569, "b": 5.535, "c": 14.665, "beta": 102.52}, "sites": [["Sc", "8f", 0.1112, 0.0841, 0.0827], ["Sc", "8f", 0.2229, 0.0824, 0.4173], ["V", "8f", 0.0572, 0.4187, 0.9271], ["In", "4e", 0, 0.8952, 0.25], ["In", "8f", 0.1562, 0.4265, 0.25], ["N", "4c", 0.25, 0.25, 0], ["N", "8f", 0.083, 0.2506, 0.5]], "relaxed_in": "r²SCAN", "starting_structure": "a calculated one from the Open Quantum Materials Database"}, "ground_state": {"method": "r²SCAN", "program": "our DFT code", "energy_above_hull_meV_per_atom": 72, "magnetic_order": "antiferromagnetic"}, "notes_on_the_results": {"notes": ["Within 1.5 eV of the Fermi level the density of states, per eV and atom and averaged over about 0.1 eV, is highest (0.93) at −0.85 eV. It stays above half of that from −1.63 to −0.63 eV, which reaches beyond those 1.5 eV. Within 1.5 eV of the Fermi level it is lowest (0.20) at −0.50 eV.", "The remaining notes are on the crystal's structure and ground state.", "Only some starts reach its moments, and DFT often gives such a metal moments that the real one lacks, so this one's may not be real."]}, "run_times": {"this_property": ["Our DFT code, r²SCAN single point with density of states (24 atoms, 192 k-points, 980-point k-mesh for the density of states, spin-polarised): 23 min on 16 vCPUs (Intel Xeon)."]}}